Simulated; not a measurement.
{"material": "amorphous B₀.₈Al₀.₂O₁.₅ on Si", "family": "amorphous insulators on silicon, germanium and other cubic channels", "design": {"channel": "Si", "host": "B", "guest": "Al", "share": 0.2, "nitrogen": 0}, "what": "one periodic stack of amorphous B₀.₈Al₀.₂O₁.₅ and Si(001), with two interfaces", "formula": "Al12B48O106Si88", "method": "A stack is periodic, with two abrupt interfaces on Si(001), and has no native oxide, interlayer, hydrogen or fixed charge. The insulator has just enough extra anions to take the electrons of the faces' cut bonds. The insulator was melted and quenched between the faces by the learned potential PET-MAD, with every mass set to 25 u, under restraints that keep the channel whole, its back bonds free of anions, the anions apart and the film unpolarised. Then r²SCAN relaxed it for up to about eight steps at one k-point, with the channel's inner planes held, and lined up the two sides by the potentials at their atoms. The insulator's edges are medians over 6 cells of the glass alone, which PET-MAD quenched and r²SCAN relaxed. They are from PBE0 with 1/ε∞ of exact exchange, in one snapshot of PET-MAD's zero-point and 300 K vibrations. The channel's edges are HSE06's at r²SCAN's lattice, with the valence edge raised as spin–orbit coupling raises r²SCAN's. The code is our DFT code, but for the channel's lattice and spin–orbit shift and the glass's ε∞, which are VASP's.", "check_against_measurements": {"summary": "This method failed its check, against internal photoemission from one group on 12 channels and photoemission from seven groups on silicon. Between channels, a change in the insulator's conduction edge over the channel's valence edge was 0.68 eV off (root mean square), where 0.5 was allowed and predicting no change gives 0.70. A change of insulator was 0.69 eV off for electrons, against 0.64, and 0.87 for holes, against 0.92. Without silica, both were about twice as far off as predicting no change. Against internal photoemission, the conduction edges of insulators other than silica lay 0.5 eV too low on silicon, on average, and 0.5 eV too high on germanium. Barriers for holes were 0.7 eV too high on average, and Al₂O₃'s and HfO₂'s on silicon 0.9 to 2.3 eV too high. Nine of the alloy channels weren't compared, SiGe among them. The channel's gap, which the barrier for electrons subtracts, is unchecked, as are the density, the permittivity and the bonds.", "properties": {}}, "caveats": ["The potential feels no long-range field, and it sets where the ions near the interface end up, and so the interface's dipole. Melting eight pairs again in r²SCAN moved their mean barriers by up to 0.7 eV, and the standard errors leave that out.", "A stack has a gap if r²SCAN gives it over 0.3 eV at its one k-point. The others are averaged in, and the mean is unsound if they are the majority.", "By our own rule, a cell is partly crystallised if its cations' strongest Bragg peak is over half a perfect crystal's. Glassy ones have 0.15 to 0.4 of it, and some lie between.", "The hybrid's gaps of these glasses can miss those of real films by about 2 eV either way. Silica's is 9.9 eV against a measured 8.9 (Afanas'ev and Stesmans, 2000)."], "this_stack": {"electron_barrier_ev": 2.814, "hole_barrier_ev": 5.385, "r2scan_gap_at_one_k_point_ev": 1.281}, "mean_of_all_stacks": {"electron_barrier_ev": 2.571, "hole_barrier_ev": 5.628, "percent_with_a_gap": 90.0}, "partly_crystallised": false, "strongest_bragg_peak_of_the_cations": 0.149, "mean_atom_of_the_channel_faces": {"bonds_to_insulator_anions": 2.062, "bonds_to_insulator_cations": 0.0, "bonds_along_the_face": 0.0, "share_with_under_four_bonds": 0.0}, "largest_force_left_ev_angstrom": 0.381, "quench_ps": 13.8, "structure_from_learned_potential": {"lattice_angstrom": [[10.88, 0.0, 0.0], [0.0, 10.88, 0.0], [0.0, 0.0, 33.196]], "sites_fractional": [["Si", 0.9912, 0.9755, 0.4041], ["Si", 0.2615, 0.2658, 0.4093], ["Si", 0.0156, 0.513, 0.4082], ["Si", 0.2293, 0.7111, 0.4035], ["Si", 0.5203, 0.027, 0.4164], ["Si", 0.733, 0.2256, 0.4058], ["Si", 0.4768, 0.4614, 0.4079], ["Si", 0.7827, 0.7742, 0.413], ["Si", 0.1231, 0.3719, 0.3677], ["Si", 0.3743, 0.1198, 0.3717], ["Si", 0.1275, 0.8626, 0.3654], ["Si", 0.3775, 0.6097, 0.3666], ["Si", 0.6215, 0.3647, 0.3665], ["Si", 0.8742, 0.1161, 0.3668], ["Si", 0.6236, 0.8744, 0.3753], ["Si", 0.8716, 0.6238, 0.3698], ["Si", 0.9973, 0.2472, 0.3277], ["Si", 0.2511, 0.9979, 0.3285], ["Si", 0.9951, 0.7444, 0.3264], ["Si", 0.2471, 0.4948, 0.326], ["Si", 0.4939, 0.2429, 0.3271], ["Si", 0.7436, 0.9933, 0.3282], ["Si", 0.5017, 0.7497, 0.3304], ["Si", 0.7466, 0.4984, 0.3286], ["Si", 0.125, 0.125, 0.2868], ["Si", 0.375, 0.375, 0.2868], ["Si", 0.125, 0.625, 0.2868], ["Si", 0.375, 0.875, 0.2868], ["Si", 0.625, 0.125, 0.2868], ["Si", 0.875, 0.375, 0.2868], ["Si", 0.625, 0.625, 0.2868], ["Si", 0.875, 0.875, 0.2868], ["Si", 0.0, 0.0, 0.2458], ["Si", 0.25, 0.25, 0.2458], ["Si", 0.0, 0.5, 0.2458], ["Si", 0.25, 0.75, 0.2458], ["Si", 0.5, 0.0, 0.2458], ["Si", 0.75, 0.25, 0.2458], ["Si", 0.5, 0.5, 0.2458], ["Si", 0.75, 0.75, 0.2458], ["Si", 0.125, 0.375, 0.2048], ["Si", 0.375, 0.125, 0.2048], ["Si", 0.125, 0.875, 0.2048], ["Si", 0.375, 0.625, 0.2048], ["Si", 0.625, 0.375, 0.2048], ["Si", 0.875, 0.125, 0.2048], ["Si", 0.625, 0.875, 0.2048], ["Si", 0.875, 0.625, 0.2048], ["Si", 0.0, 0.25, 0.1639], ["Si", 0.25, 0.0, 0.1639], ["Si", 0.0, 0.75, 0.1639], ["Si", 0.25, 0.5, 0.1639], ["Si", 0.5, 0.25, 0.1639], ["Si", 0.75, 0.0, 0.1639], ["Si", 0.5, 0.75, 0.1639], ["Si", 0.75, 0.5, 0.1639], ["Si", 0.125, 0.125, 0.1229], ["Si", 0.375, 0.375, 0.1229], ["Si", 0.125, 0.625, 0.1229], ["Si", 0.375, 0.875, 0.1229], ["Si", 0.625, 0.125, 0.1229], ["Si", 0.875, 0.375, 0.1229], ["Si", 0.625, 0.625, 0.1229], ["Si", 0.875, 0.875, 0.1229], ["Si", 0.995, 0.0047, 0.0815], ["Si", 0.2466, 0.257, 0.0827], ["Si", 0.9975, 0.4996, 0.0803], ["Si", 0.2509, 0.7508, 0.0823], ["Si", 0.5024, 0.997, 0.0818], ["Si", 0.7513, 0.2551, 0.0804], ["Si", 0.4944, 0.5031, 0.0817], ["Si", 0.7522, 0.7526, 0.0804], ["Si", 0.1288, 0.3809, 0.0383], ["Si", 0.3736, 0.1289, 0.0455], ["Si", 0.123, 0.8774, 0.0435], ["Si", 0.3665, 0.6226, 0.0401], ["Si", 0.622, 0.3827, 0.0407], ["Si", 0.8795, 0.1336, 0.0376], ["Si", 0.6267, 0.8751, 0.0378], ["Si", 0.8781, 0.6298, 0.0383], ["Si", 0.0419, 0.2226, 0.9967], ["Si", 0.242, 0.0127, 0.0057], ["Si", 0.0244, 0.7428, 0.9991], ["Si", 0.2166, 0.5255, 0.9913], ["Si", 0.5095, 0.235, 0.0041], ["Si", 0.7246, 0.0348, 0.0002], ["Si", 0.5141, 0.7261, 0.9999], ["Si", 0.7251, 0.529, 0.0004], ["O", 0.5498, 0.225, 0.6222], ["O", 0.2563, 0.3104, 0.9253], ["O", 0.7436, 0.7231, 0.4581], ["O", 0.192, 0.098, 0.7657], ["O", 0.9314, 0.5354, 0.7649], ["O", 0.1146, 0.6918, 0.8879], ["Al", 0.0987, 0.6062, 0.6699], ["B", 0.859, 0.2966, 0.6373], ["Al", 0.7105, 0.3024, 0.7908], ["Al", 0.312, 0.006, 0.7503], ["O", 0.3677, 0.4142, 0.6233], ["O", 0.631, 0.4547, 0.6], ["O", 0.4484, 0.2721, 0.9596], ["B", 0.1934, 0.5784, 0.5499], ["B", 0.414, 0.0687, 0.8677], ["O", 0.7404, 0.3138, 0.7403], ["Al", 0.0909, 0.347, 0.825], ["O", 0.1129, 0.4083, 0.7757], ["B", 0.1876, 0.7812, 0.593], ["B", 0.208, 0.8087, 0.714], ["B", 0.3372, 0.8804, 0.5469], ["B", 0.8602, 0.3875, 0.4641], ["B", 0.0946, 0.1443, 0.4614], ["O", 0.6236, 0.8605, 0.7855], ["B", 0.6852, 0.5314, 0.8352], ["O", 0.6063, 0.4509, 0.5153], ["O", 0.7867, 0.2539, 0.9503], ["B", 0.5093, 0.9048, 0.7925], ["O", 0.0341, 0.0857, 0.5575], ["O", 0.8599, 0.7019, 0.9074], ["O", 0.6809, 0.2586, 0.5324], ["O", 0.865, 0.9586, 0.6087], ["O", 0.3807, 0.1798, 0.8844], ["Al", 0.7045, 0.1047, 0.5371], ["O", 0.7339, 0.6288, 0.8552], ["B", 0.7979, 0.2526, 0.7104], ["B", 0.841, 0.3887, 0.8593], ["O", 0.9327, 0.9042, 0.8967], ["O", 0.1812, 0.5205, 0.6372], ["B", 0.132, 0.9045, 0.6518], ["O", 0.1573, 0.9001, 0.6924], ["O", 0.4397, 0.838, 0.8197], ["Al", 0.2505, 0.712, 0.4896], ["O", 0.5432, 0.025, 0.6494], ["B", 0.5426, 0.5168, 0.4888], ["O", 0.2226, 0.833, 0.8219], ["B", 0.7489, 0.4749, 0.6067], ["O", 0.4491, 0.7772, 0.9584], ["O", 0.0742, 0.0402, 0.4384], ["O", 0.1416, 0.79, 0.6315], ["O", 0.1456, 0.66, 0.9879], ["O", 0.3031, 0.7529, 0.4431], ["B", 0.8305, 0.6147, 0.6514], ["B", 0.2408, 0.7112, 0.8952], ["B", 0.4552, 0.6755, 0.5359], ["O", 0.6307, 0.1287, 0.4243], ["O", 0.0239, 0.171, 0.493], ["O", 0.7785, 0.6069, 0.6104], ["O", 0.3205, 0.9505, 0.9693], ["O", 0.0423, 0.275, 0.9486], ["B", 0.4812, 0.4954, 0.7122], ["B", 0.2031, 0.7634, 0.7865], ["O", 0.9079, 0.7695, 0.5031], ["O", 0.1292, 0.8267, 0.4958], ["O", 0.8444, 0.399, 0.6116], ["O", 0.1301, 0.4743, 0.9495], ["O", 0.7961, 0.3091, 0.673], ["O", 0.9495, 0.6374, 0.8444], ["O", 0.9347, 0.0567, 0.8494], ["O", 0.6824, 0.1492, 0.8989], ["O", 0.119, 0.6175, 0.4202], ["B", 0.2758, 0.2465, 0.8846], ["B", 0.4568, 0.0368, 0.6754], ["O", 0.7851, 0.4679, 0.9601], ["O", 0.7719, 0.9727, 0.7489], ["B", 0.0185, 0.7987, 0.4998], ["O", 0.5557, 0.3195, 0.8008], ["O", 0.8069, 0.2986, 0.4405], ["O", 0.5728, 0.5725, 0.7276], ["O", 0.3664, 0.4763, 0.7205], ["B", 0.7015, 0.3673, 0.516], ["O", 0.461, 0.6044, 0.5021], ["O", 0.3687, 0.365, 0.4224], ["B", 0.3311, 0.8855, 0.8331], ["O", 0.3604, 0.7645, 0.5274], ["O", 0.8141, 0.41, 0.5012], ["B", 0.8697, 0.0469, 0.7416], ["Al", 0.2421, 0.5582, 0.7388], ["O", 0.3225, 0.9916, 0.8556], ["B", 0.7416, 0.8716, 0.7725], ["O", 0.3688, 0.0414, 0.6992], ["B", 0.7471, 0.945, 0.6032], ["O", 0.8916, 0.8755, 0.4225], ["O", 0.7643, 0.4298, 0.8259], ["O", 0.9843, 0.0253, 0.7582], ["O", 0.1409, 0.1119, 0.989], ["Al", 0.2987, 0.5653, 0.8319], ["O", 0.9653, 0.8081, 0.9594], ["O", 0.2616, 0.8043, 0.922], ["O", 0.848, 0.0668, 0.5205], ["O", 0.0819, 0.7408, 0.7762], ["O", 0.9282, 0.2042, 0.6261], ["B", 0.7476, 0.1453, 0.9335], ["O", 0.8218, 0.7811, 0.7814], ["O", 0.2468, 0.4853, 0.5701], ["O", 0.9546, 0.4583, 0.4494], ["B", 0.6513, 0.0476, 0.8762], ["B", 0.4986, 0.4206, 0.8146], ["O", 0.9459, 0.6394, 0.6584], ["O", 0.2641, 0.8762, 0.5797], ["O", 0.1958, 0.2726, 0.8569], ["O", 0.1536, 0.6855, 0.5699], ["B", 0.3569, 0.3511, 0.9522], ["O", 0.5339, 0.0322, 0.8636], ["O", 0.6794, 0.8437, 0.6019], ["O", 0.5151, 0.6777, 0.5702], ["O", 0.9562, 0.3587, 0.8539], ["B", 0.2646, 0.4734, 0.6118], ["O", 0.7401, 0.9634, 0.8666], ["B", 0.9667, 0.1059, 0.5247], ["O", 0.5955, 0.0147, 0.5138], ["B", 0.6425, 0.538, 0.6948], ["O", 0.7732, 0.0351, 0.9527], ["B", 0.0361, 0.4802, 0.7532], ["O", 0.7455, 0.5874, 0.6811], ["O", 0.1035, 0.0083, 0.6345], ["O", 0.456, 0.9915, 0.4595], ["O", 0.7227, 0.6983, 0.5292], ["O", 0.7994, 0.1871, 0.8124], ["O", 0.0226, 0.1906, 0.802], ["O", 0.5674, 0.5277, 0.8249], ["B", 0.7856, 0.3707, 0.935], ["B", 0.5899, 0.1125, 0.6205], ["B", 0.1326, 0.3565, 0.9402], ["O", 0.2625, 0.8449, 0.7497], ["B", 0.7845, 0.7281, 0.4969], ["O", 0.6753, 0.0635, 0.5932], ["O", 0.8576, 0.1424, 0.7149], ["O", 0.2739, 0.6421, 0.7843], ["B", 0.9112, 0.1461, 0.8217], ["Al", 0.5181, 0.3806, 0.6276], ["O", 0.6225, 0.6301, 0.9852], ["B", 0.0721, 0.6133, 0.86], ["B", 0.9212, 0.8049, 0.9212], ["B", 0.8661, 0.975, 0.8711], ["O", 0.1386, 0.5206, 0.8434], ["O", 0.3858, 0.9786, 0.5286], ["B", 0.8454, 0.6583, 0.87], ["O", 0.7795, 0.394, 0.8946], ["O", 0.2144, 0.6886, 0.7022], ["O", 0.1891, 0.221, 0.4496], ["O", 0.3459, 0.4601, 0.9704], ["B", 0.4824, 0.9952, 0.5004], ["O", 0.3761, 0.4334, 0.8193], ["O", 0.5523, 0.5019, 0.448], ["O", 0.0956, 0.5113, 0.7166], ["O", 0.4548, 0.0007, 0.7728], ["Al", 0.9401, 0.6814, 0.7864], ["B", 0.072, 0.1032, 0.7738], ["O", 0.6065, 0.1265, 0.9933], ["Al", 0.9842, 0.0688, 0.6068], ["O", 0.3281, 0.65, 0.8752], ["B", 0.3443, 0.8418, 0.9498], ["Al", 0.6721, 0.7031, 0.5789], ["O", 0.5557, 0.4485, 0.678], ["O", 0.189, 0.5797, 0.5091]]}, "structure_after_r2scan": {"lattice_angstrom": [[10.88, 0.0, 0.0], [0.0, 10.88, 0.0], [0.0, 0.0, 33.196]], "sites_fractional": [["Si", 0.9852, 0.986, 0.4048], ["Si", 0.262, 0.2681, 0.4087], ["Si", 0.0122, 0.5198, 0.4081], ["Si", 0.2196, 0.7208, 0.4034], ["Si", 0.5253, 0.0331, 0.4144], ["Si", 0.7334, 0.2335, 0.4054], ["Si", 0.4723, 0.4651, 0.4081], ["Si", 0.7812, 0.7799, 0.4116], ["Si", 0.1216, 0.3761, 0.3689], ["Si", 0.3752, 0.1236, 0.3713], ["Si", 0.1229, 0.8729, 0.3658], ["Si", 0.3727, 0.6167, 0.3687], ["Si", 0.6199, 0.372, 0.3669], ["Si", 0.8725, 0.1237, 0.3662], ["Si", 0.6229, 0.8777, 0.3744], ["Si", 0.8703, 0.6282, 0.3693], ["Si", 0.9995, 0.2502, 0.3274], ["Si", 0.2523, 0.0004, 0.3281], ["Si", 0.9962, 0.7483, 0.3264], ["Si", 0.2479, 0.4971, 0.3267], ["Si", 0.4962, 0.2456, 0.327], ["Si", 0.7453, 0.9957, 0.3279], ["Si", 0.5004, 0.7499, 0.3302], ["Si", 0.7475, 0.5005, 0.3281], ["Si", 0.125, 0.125, 0.2868], ["Si", 0.375, 0.375, 0.2868], ["Si", 0.125, 0.625, 0.2868], ["Si", 0.375, 0.875, 0.2868], ["Si", 0.625, 0.125, 0.2868], ["Si", 0.875, 0.375, 0.2868], ["Si", 0.625, 0.625, 0.2868], ["Si", 0.875, 0.875, 0.2868], ["Si", 0.0, 0.0, 0.2458], ["Si", 0.25, 0.25, 0.2458], ["Si", 0.0, 0.5, 0.2458], ["Si", 0.25, 0.75, 0.2458], ["Si", 0.5, 0.0, 0.2458], ["Si", 0.75, 0.25, 0.2458], ["Si", 0.5, 0.5, 0.2458], ["Si", 0.75, 0.75, 0.2458], ["Si", 0.125, 0.375, 0.2048], ["Si", 0.375, 0.125, 0.2048], ["Si", 0.125, 0.875, 0.2048], ["Si", 0.375, 0.625, 0.2048], ["Si", 0.625, 0.375, 0.2048], ["Si", 0.875, 0.125, 0.2048], ["Si", 0.625, 0.875, 0.2048], ["Si", 0.875, 0.625, 0.2048], ["Si", 0.0, 0.25, 0.1639], ["Si", 0.25, 0.0, 0.1639], ["Si", 0.0, 0.75, 0.1639], ["Si", 0.25, 0.5, 0.1639], ["Si", 0.5, 0.25, 0.1639], ["Si", 0.75, 0.0, 0.1639], ["Si", 0.5, 0.75, 0.1639], ["Si", 0.75, 0.5, 0.1639], ["Si", 0.125, 0.125, 0.1229], ["Si", 0.375, 0.375, 0.1229], ["Si", 0.125, 0.625, 0.1229], ["Si", 0.375, 0.875, 0.1229], ["Si", 0.625, 0.125, 0.1229], ["Si", 0.875, 0.375, 0.1229], ["Si", 0.625, 0.625, 0.1229], ["Si", 0.875, 0.875, 0.1229], ["Si", 0.9973, 0.0025, 0.0819], ["Si", 0.2482, 0.2545, 0.083], ["Si", 0.9994, 0.4969, 0.0809], ["Si", 0.252, 0.749, 0.0826], ["Si", 0.5047, 0.9951, 0.0823], ["Si", 0.7529, 0.2533, 0.0808], ["Si", 0.4957, 0.5014, 0.082], ["Si", 0.7528, 0.7516, 0.0811], ["Si", 0.1288, 0.3762, 0.039], ["Si", 0.374, 0.1243, 0.0462], ["Si", 0.1228, 0.8734, 0.0437], ["Si", 0.3664, 0.6195, 0.0403], ["Si", 0.6226, 0.3792, 0.0411], ["Si", 0.8821, 0.1315, 0.0383], ["Si", 0.6284, 0.8727, 0.0379], ["Si", 0.8788, 0.6268, 0.0399], ["Si", 0.0449, 0.2182, 0.9979], ["Si", 0.2431, 0.0075, 0.0068], ["Si", 0.0261, 0.7346, 0.0004], ["Si", 0.2219, 0.5189, 0.9937], ["Si", 0.5118, 0.2289, 0.0058], ["Si", 0.7289, 0.033, 0.0013], ["Si", 0.5154, 0.7226, 0.0018], ["Si", 0.7267, 0.5268, 0.0024], ["O", 0.6136, 0.2866, 0.6175], ["O", 0.2616, 0.3033, 0.9258], ["O", 0.7421, 0.7311, 0.4574], ["O", 0.2132, 0.104, 0.7685], ["O", 0.9716, 0.5494, 0.7588], ["O", 0.1245, 0.6872, 0.8855], ["Al", 0.1476, 0.6124, 0.6749], ["B", 0.8657, 0.3235, 0.6386], ["Al", 0.7244, 0.2929, 0.7924], ["Al", 0.3395, 0.0239, 0.7519], ["O", 0.42, 0.464, 0.6175], ["O", 0.6735, 0.5561, 0.598], ["O", 0.4508, 0.2616, 0.9608], ["B", 0.2098, 0.6128, 0.5526], ["B", 0.4376, 0.0824, 0.8673], ["O", 0.7564, 0.3152, 0.7425], ["Al", 0.1015, 0.341, 0.8246], ["O", 0.1154, 0.388, 0.7746], ["B", 0.2144, 0.8232, 0.594], ["B", 0.2466, 0.8284, 0.7151], ["B", 0.3555, 0.9148, 0.5441], ["B", 0.8466, 0.4018, 0.4625], ["B", 0.102, 0.143, 0.4656], ["O", 0.6537, 0.8724, 0.7846], ["B", 0.6998, 0.5265, 0.8323], ["O", 0.5839, 0.4743, 0.518], ["O", 0.7904, 0.2593, 0.9529], ["B", 0.539, 0.9173, 0.7923], ["O", 0.0391, 0.0711, 0.5676], ["O", 0.8733, 0.6928, 0.9031], ["O", 0.6703, 0.2826, 0.5314], ["O", 0.8439, 0.9707, 0.6164], ["O", 0.3995, 0.1926, 0.883], ["Al", 0.7181, 0.1331, 0.5344], ["O", 0.7496, 0.628, 0.8491], ["B", 0.8245, 0.2696, 0.7121], ["B", 0.8552, 0.3869, 0.8609], ["O", 0.9454, 0.8956, 0.8973], ["O", 0.2273, 0.5349, 0.64], ["B", 0.1429, 0.9352, 0.6573], ["O", 0.195, 0.9227, 0.6956], ["O", 0.4706, 0.8517, 0.82], ["Al", 0.2243, 0.75, 0.4894], ["O", 0.5577, 0.0992, 0.6495], ["B", 0.5309, 0.5379, 0.4877], ["O", 0.2532, 0.8406, 0.8236], ["B", 0.7986, 0.5381, 0.6077], ["O", 0.4494, 0.7697, 0.9599], ["O", 0.0426, 0.0513, 0.4447], ["O", 0.17, 0.8383, 0.6319], ["O", 0.1465, 0.6523, 0.9893], ["O", 0.2778, 0.7827, 0.4431], ["B", 0.8932, 0.6538, 0.6547], ["B", 0.2498, 0.706, 0.8949], ["B", 0.4418, 0.7082, 0.5284], ["O", 0.6322, 0.1364, 0.4238], ["O", 0.0752, 0.1623, 0.5047], ["O", 0.8618, 0.6459, 0.614], ["O", 0.3204, 0.9432, 0.9703], ["O", 0.0463, 0.2709, 0.9496], ["B", 0.5406, 0.5257, 0.7109], ["B", 0.2331, 0.7749, 0.788], ["O", 0.873, 0.8351, 0.505], ["O", 0.1018, 0.8554, 0.5001], ["O", 0.848, 0.4279, 0.614], ["O", 0.1372, 0.4693, 0.9502], ["O", 0.8366, 0.3448, 0.6784], ["O", 0.9652, 0.6415, 0.8391], ["O", 0.9523, 0.0501, 0.8507], ["O", 0.7107, 0.1557, 0.8974], ["O", 0.1136, 0.6247, 0.4219], ["B", 0.2885, 0.2501, 0.885], ["B", 0.4757, 0.0913, 0.6765], ["O", 0.7915, 0.4736, 0.9614], ["O", 0.7953, 0.9823, 0.744], ["B", 0.9873, 0.8486, 0.5016], ["O", 0.5687, 0.3098, 0.8014], ["O", 0.8056, 0.2998, 0.4425], ["O", 0.6345, 0.5898, 0.7299], ["O", 0.4261, 0.5064, 0.72], ["B", 0.6818, 0.3926, 0.5145], ["O", 0.4557, 0.6369, 0.4955], ["O", 0.3668, 0.3676, 0.4239], ["B", 0.3613, 0.8947, 0.8345], ["O", 0.353, 0.8039, 0.5206], ["O", 0.7875, 0.4384, 0.4966], ["B", 0.8937, 0.0572, 0.7378], ["Al", 0.299, 0.5836, 0.7378], ["O", 0.3492, 0.9982, 0.8579], ["B", 0.7686, 0.8811, 0.7685], ["O", 0.3937, 0.0774, 0.702], ["B", 0.7318, 0.9588, 0.6027], ["O", 0.8881, 0.8819, 0.4221], ["O", 0.7767, 0.4209, 0.8268], ["O", 0.0067, 0.0336, 0.7548], ["O", 0.1435, 0.1072, 0.9896], ["Al", 0.3146, 0.5622, 0.8317], ["O", 0.9659, 0.7925, 0.9593], ["O", 0.2657, 0.7976, 0.9222], ["O", 0.87, 0.1133, 0.525], ["O", 0.1132, 0.7556, 0.7766], ["O", 0.9073, 0.2213, 0.6227], ["B", 0.7612, 0.1497, 0.9347], ["O", 0.851, 0.7912, 0.7758], ["O", 0.2682, 0.5166, 0.5702], ["O", 0.9452, 0.4688, 0.4492], ["B", 0.6743, 0.056, 0.875], ["B", 0.5119, 0.4138, 0.813], ["O", 0.0045, 0.6717, 0.6689], ["O", 0.2891, 0.9157, 0.5785], ["O", 0.2095, 0.2754, 0.8568], ["O", 0.1847, 0.7178, 0.5753], ["B", 0.3605, 0.3423, 0.9538], ["O", 0.5577, 0.0508, 0.861], ["O", 0.6633, 0.8585, 0.5975], ["O", 0.4923, 0.706, 0.5645], ["O", 0.9703, 0.3577, 0.8548], ["B", 0.3051, 0.5062, 0.6099], ["O", 0.7559, 0.9634, 0.8677], ["B", 0.9926, 0.1155, 0.533], ["O", 0.6283, 0.0307, 0.5079], ["B", 0.6992, 0.5755, 0.6946], ["O", 0.7789, 0.0385, 0.9537], ["B", 0.074, 0.4819, 0.7526], ["O", 0.7966, 0.6337, 0.6819], ["O", 0.0729, 0.0304, 0.6501], ["O", 0.4693, 0.998, 0.4593], ["O", 0.7176, 0.7066, 0.5283], ["O", 0.8151, 0.1777, 0.813], ["O", 0.0375, 0.1836, 0.804], ["O", 0.5817, 0.5214, 0.8218], ["B", 0.7949, 0.3754, 0.9369], ["B", 0.6176, 0.1657, 0.6169], ["B", 0.1357, 0.3524, 0.9406], ["O", 0.2989, 0.8586, 0.7516], ["B", 0.7719, 0.7527, 0.4964], ["O", 0.6741, 0.0871, 0.5898], ["O", 0.8815, 0.1576, 0.713], ["O", 0.3052, 0.6521, 0.7856], ["B", 0.927, 0.1379, 0.8229], ["Al", 0.571, 0.4409, 0.6213], ["O", 0.6229, 0.6259, 0.987], ["B", 0.0851, 0.6135, 0.8559], ["B", 0.9313, 0.7931, 0.9203], ["B", 0.8816, 0.9695, 0.8723], ["O", 0.1521, 0.522, 0.8387], ["O", 0.4237, 0.0068, 0.53], ["B", 0.8604, 0.6575, 0.8648], ["O", 0.7966, 0.3985, 0.8963], ["O", 0.2594, 0.709, 0.7021], ["O", 0.1927, 0.2124, 0.4481], ["O", 0.3503, 0.45, 0.9725], ["B", 0.5107, 0.0125, 0.4982], ["O", 0.3895, 0.4303, 0.817], ["O", 0.548, 0.5055, 0.4485], ["O", 0.1572, 0.5185, 0.7208], ["O", 0.4842, 0.0137, 0.773], ["Al", 0.9701, 0.6925, 0.7817], ["B", 0.0917, 0.1059, 0.7741], ["O", 0.6095, 0.1222, 0.9945], ["Al", 0.9671, 0.0761, 0.6141], ["O", 0.3389, 0.6437, 0.8757], ["B", 0.3464, 0.8353, 0.9509], ["Al", 0.6483, 0.7141, 0.5748], ["O", 0.6083, 0.497, 0.6736], ["O", 0.1857, 0.6146, 0.5128]]}, "definitions": "The barrier for holes is the channel's valence edge less the insulator's, and that for electrons is the insulator's conduction edge less the channel's. By our own rule, the glass's valence edge passes over one filled level for every 20 anions, which in oxides usually puts it 0.2 to 0.7 eV under the highest, and with nitrogen can put it further. Its conduction edge passes over up to as many empty levels that are spread over fewer than ten atoms.", "run_times": ["r²SCAN and HSE06 on the channel's crystal in our DFT code (8 atoms): 26 s on 16 vCPUs (Intel Xeon).", "melt, quench and vibrations of the glass with PET-MAD, 6 runs (125 atoms): 2,141 to 2,921 s each on 4 vCPUs (AMD EPYC).", "r²SCAN relaxation of the glass in our DFT code, 6 runs (125 atoms): 354 to 1,582 s each on 16 vCPUs (AMD EPYC, Intel Xeon).", "levels of the glass in our DFT code, once with HSE06 and twice with dielectric-dependent PBE0, 6 runs (125 atoms): 179 to 398 s each on 16 vCPUs (AMD EPYC, Intel Xeon).", "melt and quench of the insulator on the channel with PET-MAD, 10 runs (254 atoms): 858 to 1,445 s each on 16 vCPUs (AMD EPYC, Intel Xeon).", "r²SCAN relaxation of the stack in our DFT code, 10 runs (254 atoms): 155 to 271 s each on 16 vCPUs (AMD EPYC, Intel Xeon)."]}